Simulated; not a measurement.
{"formula": "Ba4Sr5Ca4", "space_group": "I4/m", "property": "Bader charges", "method": {"name": "r²SCAN, with Bader's analysis of the density", "program": "our DFT code", "known_error": "In our tests on over 100 crystals, our DFT code's and VASP's mean charges of an element differed by 0.01 e in the median, and by about 0.3 e at most, in perchlorates, where our DFT code's match a calculation with all the electrons."}, "notes": ["Sites are numbered by element in the order of the structure's list, and are given only where an element's atoms differ by 0.05 e or more.", "A Bader charge is not an oxidation state: in a salt it's usually smaller, and in an alloy it also counts how the atoms share the space.", "Our own script averages the atoms' charges, and gives any maximum of the density on a bond between two like atoms of a non-metal or metalloid to those atoms."], "caution": "Some of these results are doubtful; see the notes after them.", "values": {"mean_charges_e": null}, "structure": {"cell": {"a": 15.432, "c": 6.021}, "sites": [["Ba", "8h", 0.1542, 0.2358, 0], ["Sr", "2a", 0, 0, 0], ["Sr", "8h", 0.3011, 0.4672, 0], ["Ca", "8h", 0.0699, 0.6061, 0]], "relaxed_in": "r²SCAN", "starting_structure": "a calculated one from the Alexandria database"}, "ground_state": {"method": "r²SCAN", "program": "our DFT code", "energy_above_hull_meV_per_atom": 43, "magnetic_order": "none"}, "notes_on_the_results": {"notes": ["A run for this analysis departs from the ground state's: a moment differs by 0.28 μB. So one of the two isn't converged, or they are in different states. For that reason its figures, which follow, don't count as the crystal's values.", "Bader charges, in e, as each element's mean: Ba +0.49, Sr +0.06 and Ca −0.57.", "Where an element's atoms differ, their charges by site are: Sr1 −0.30 and Sr2 +0.15.", "The atoms' regions have mean volumes, in Å³, of: Ba 49.2, Sr 54.7 and Ca 61.7.", "The remaining notes are on the crystal's structure and ground state.", "No moments are counted, by the atomic spheres and the net moment, but the run that gives the ground state's energy is spin-polarised, which the real crystal may not be. Its spin density's absolute value adds up to 0.22 μB per atom. Other results here may be for a state without spin."]}, "run_times": {"this_property": ["Our DFT code, r²SCAN single point with Bader charges, 2 runs (13 atoms, 160 k-points, spin-polarised): 92 s to 2.5 min each on 16 vCPUs (AMD EPYC)."]}}